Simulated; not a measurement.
{"series": "on bare α-Al₂O₃(0001): MMe₃ dissociates at its bond to Me", "what_changes": "the central atom M", "about": "These values are gathered from the members' own records, and the series may have further members that aren't given here. A pair of members is compared in the methods that have both. The methods disagree on it if two put it in opposite orders, each by more than any stated margin, and it's otherwise too close to tell if one is within that margin. Signs are counted likewise. A percentage is null where the mean size is within the margin. Agreement between methods doesn't show that they're right.", "quantities": [{"quantity": "the adsorption energy, in eV", "methods_and_checks": ["Plane-wave PAW DFT on slabs in VASP 6.6.1, with no zero-point terms. A learned potential proposed the structures, r²SCAN+rVV10 converged them, and any other method is a single point on those. This sort of step missed our check against measurements. Against 2 measured activation energies of water's and methanol's sticking on Si(001), with zero-point terms added, r²SCAN+rVV10 was off by 0.45 eV on average (123% of their mean size), and too low in each. On the same structures the error was 0.27 eV (74%) in HSE06-D3(BJ), 0.33 eV (92%) in rev-vdW-DF2, 0.15 eV (40%) in RPBE. An apparent activation energy of sticking is only a rough measure of the saddle's energy from the gas. No precursor was checked. These checks, and any counts of repeated searches, are from calculations in our DFT code, another code. On our DFT code's structures for 81 cases, VASP's barriers and energies differed from that code's by a mean 0.016 eV in r²SCAN+rVV10 (1.4% of their mean size), by 0.009 eV or less in HSE06-D3(BJ) and RPBE (under 1%), and by 0.031 eV in rev-vdW-DF2 (3%). In the 38 quickest of 64 cases that were repeated whole, r²SCAN+rVV10's values differed by a median 0.013 eV (1%). But three of those searches ended with another path or site, and had values up to fourfold, or 1.5 eV, apart. RPBE has no dispersion term, so can put a state that dispersion binds, as it does a large adsorbed molecule, far too high. The methods' agreement is therefore also counted without it."], "members": [{"member": "Al (monomer)", "note": "Its own record lists a doubt.", "r²SCAN+rVV10": -4.04, "HSE06-D3(BJ)": -4.0, "rev-vdW-DF2": -3.65, "RPBE": -2.27}, {"member": "Ga", "r²SCAN+rVV10": -1.83, "HSE06-D3(BJ)": -1.84, "rev-vdW-DF2": -1.56, "RPBE": -0.29}], "agreement": {"margin": 0.03, "all methods but RPBE": {"on_each_member's_sign": {"agree": 2, "disagree": 0}, "on_each_pair's_order": {"agree": 1, "disagree": 0}}, "all methods": {"on_each_member's_sign": {"agree": 2, "disagree": 0}, "on_each_pair's_order": {"agree": 1, "disagree": 0}}, "HSE06-D3(BJ) against r²SCAN+rVV10": {"on_each_member's_sign": {"agree": 2, "disagree": 0}, "on_each_pair's_order": {"agree": 1, "disagree": 0}, "mean_difference": 0.015, "mean_absolute_difference_as_percent_of_the_mean_size": 0.9, "mean_absolute_difference_in_changes_between_members_as_percent_of_their_mean_size": 2.3}, "rev-vdW-DF2 against r²SCAN+rVV10": {"on_each_member's_sign": {"agree": 2, "disagree": 0}, "on_each_pair's_order": {"agree": 1, "disagree": 0}, "mean_difference": 0.33, "mean_absolute_difference_as_percent_of_the_mean_size": 11.2, "mean_absolute_difference_in_changes_between_members_as_percent_of_their_mean_size": 5.4}, "RPBE against r²SCAN+rVV10": {"on_each_member's_sign": {"agree": 2, "disagree": 0}, "on_each_pair's_order": {"agree": 1, "disagree": 0}, "mean_difference": 1.66, "mean_absolute_difference_as_percent_of_the_mean_size": 56.4, "mean_absolute_difference_in_changes_between_members_as_percent_of_their_mean_size": 10.4}}}, {"quantity": "the reaction energy, in eV", "methods_and_checks": ["Plane-wave PAW DFT on slabs in VASP 6.6.1, with no zero-point terms. A learned potential proposed the structures, r²SCAN+rVV10 converged them, and any other method is a single point on those. This sort of step missed our check against measurements. Against 2 measured activation energies of water's and methanol's sticking on Si(001), with zero-point terms added, r²SCAN+rVV10 was off by 0.45 eV on average (123% of their mean size), and too low in each. On the same structures the error was 0.27 eV (74%) in HSE06-D3(BJ), 0.33 eV (92%) in rev-vdW-DF2, 0.15 eV (40%) in RPBE. An apparent activation energy of sticking is only a rough measure of the saddle's energy from the gas. No precursor was checked. These checks, and any counts of repeated searches, are from calculations in our DFT code, another code. On our DFT code's structures for 81 cases, VASP's barriers and energies differed from that code's by a mean 0.016 eV in r²SCAN+rVV10 (1.4% of their mean size), by 0.009 eV or less in HSE06-D3(BJ) and RPBE (under 1%), and by 0.031 eV in rev-vdW-DF2 (3%). In the 38 quickest of 64 cases that were repeated whole, r²SCAN+rVV10's values differed by a median 0.013 eV (1%). But three of those searches ended with another path or site, and had values up to fourfold, or 1.5 eV, apart. RPBE has no dispersion term, so can put a state that dispersion binds, as it does a large adsorbed molecule, far too high. The methods' agreement is therefore also counted without it."], "members": [{"member": "Al (monomer)", "note": "Its own record lists a doubt.", "r²SCAN+rVV10": -4.13, "HSE06-D3(BJ)": -4.13, "rev-vdW-DF2": -3.8, "RPBE": -2.53}, {"member": "Ga", "r²SCAN+rVV10": -2.41, "HSE06-D3(BJ)": -2.48, "rev-vdW-DF2": -2.12, "RPBE": -0.88}, {"member": "In", "note": "Other bonds changed too, so its value isn't this step's."}], "agreement": {"margin": 0.03, "all methods but RPBE": {"on_each_member's_sign": {"agree": 2, "disagree": 0}, "on_each_pair's_order": {"agree": 1, "disagree": 0}}, "all methods": {"on_each_member's_sign": {"agree": 2, "disagree": 0}, "on_each_pair's_order": {"agree": 1, "disagree": 0}}, "HSE06-D3(BJ) against r²SCAN+rVV10": {"on_each_member's_sign": {"agree": 2, "disagree": 0}, "on_each_pair's_order": {"agree": 1, "disagree": 0}, "mean_difference": -0.035, "mean_absolute_difference_as_percent_of_the_mean_size": 1.1, "mean_absolute_difference_in_changes_between_members_as_percent_of_their_mean_size": 4.1}, "rev-vdW-DF2 against r²SCAN+rVV10": {"on_each_member's_sign": {"agree": 2, "disagree": 0}, "on_each_pair's_order": {"agree": 1, "disagree": 0}, "mean_difference": 0.31, "mean_absolute_difference_as_percent_of_the_mean_size": 9.5, "mean_absolute_difference_in_changes_between_members_as_percent_of_their_mean_size": 2.3}, "RPBE against r²SCAN+rVV10": {"on_each_member's_sign": {"agree": 2, "disagree": 0}, "on_each_pair's_order": {"agree": 1, "disagree": 0}, "mean_difference": 1.57, "mean_absolute_difference_as_percent_of_the_mean_size": 47.9, "mean_absolute_difference_in_changes_between_members_as_percent_of_their_mean_size": 4.1}}}]}